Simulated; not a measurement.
{"material": "amorphous Ge₃₃Sb₂₁Se₂₃Te₂₃", "family": "infrared chalcogenide glasses", "design": {"base": "Ge", "second": "Te", "second_percent": 23, "third": "Se", "third_percent": 23, "fourth": "Sb", "fourth_percent": 21}, "nominal_atomic_percent": {"Ge": 33.0, "Sb": 21.0, "Se": 23.0, "Te": 23.0}, "method": "One cell of this glass, which learned potentials quenched from the melt and DFT then relaxed. One cell's values scatter about the glass's. The melts were cooled under a load, which was chosen to bring six trial glasses near their measured densities. So fast a quench leaves more disorder than a real glass has, and the composition may really crystallise or unmix. VASP then calculated the cells in r²SCAN+rVV10 at one k-point, without spin. A cell counts as relaxed if no force is over 0.15 eV/Å. A learned potential proposes how the ions follow a strain or a field, and directions in which it slides are pinned. That can leave one cell's modulus a fifth too high. The moduli are Voigt's averages, an upper bound. Neighbours are counted within 0.4 Å of the sum of their covalent radii but not across four-membered rings, and their means are over the atoms. The mean bond length averages each kind of bond's median. The formation energy is from the elements' crystals and molecules, whose runs had their own cutoff and k-meshes, with no correction. The electrons' responses are plain r²SCAN's. The spectrum is of independent electrons on a finer mesh, with the empty bands raised by HSE06's shift. Tauc's line is fitted where α is 100,000 to 400,000 per cm. The index is at 1550 nm, from that spectrum alone. The index leaves out the defects' absorption, below the Tauc gap or under 0.25 eV in r²SCAN. A nearly gapless cell's index can be a fifth from the others'.", "check_against_measurements": {"summary": "Against measurements on chalcogenide films and glasses, this method's mean error, and its root-mean-square error in a change, were: density 3% low and 4% (32 cases, and 1 with no value); Young's modulus 14% low and 20% (32 cases); index 7% high and 11% (18 cases); dielectric constant κ 4% high and 24% (8 cases, and 2 with no value); Tauc gap 22% low and 29% (27 cases). Over amorphous materials of all sorts, they were 1% high and 2% for 50 bond lengths, and 1% high and 13% for 53 coordination numbers. Between like materials the Tauc gap did no better than predicting no change. There were too few cases to judge dielectric constant κ. No formation energy or thermal conductivity was compared.", "properties": {"density": {"bar": "met", "least_change_taken_as_resolved": "10%"}, "Young's modulus": {"bar": "missed, with an error in a change of 20%, against a bar of 13% and 44% for predicting no change", "least_change_taken_as_resolved": "22%"}, "refractive index": {"bar": "missed, with an error in a change of 11%, against a bar of 3.5% and 22% for predicting no change", "least_change_taken_as_resolved": "13%"}, "mean bond length": {"bar": "missed, with an error in a change of 2.7% among films, against a bar of 2% and 22% for predicting no change", "least_change_taken_as_resolved": "4%"}, "mean coordination number": {"bar": "missed, with an error in a change of 13% (15% among films), against a bar of 10% and 69% for predicting no change", "least_change_taken_as_resolved": "17%"}}, "failed": {"Tauc gap, between like materials": "an error in a change of 29%, against a bar of 9% and 24% for predicting no change"}}, "atoms_in_the_cell": {"Ge": 34, "Sb": 22, "Se": 24, "Te": 24}, "density_g_per_cm3": 5.364, "youngs_modulus_gpa": 23.794, "mean_coordination": 2.923, "mean_bond_length_angstrom": 2.659, "formation_energy_ev_per_atom": -0.016, "static_dielectric_constant": 27.552, "refractive_index": 4.337, "tauc_gap_ev": 0.637, "bulk_modulus_gpa": 19.134, "shear_modulus_gpa": 9.203, "electronic_dielectric_constant": 15.457, "hse06_gap_between_levels_at_gamma_ev": 0.671, "failures": [], "structure_from_the_learned_potential": {"cubic_cell_side_angstrom": 14.579, "positions_angstrom": {"Ge": [[12.138, 4.552, 10.637], [5.393, 9.365, 1.747], [7.888, 13.383, 7.462], [7.681, 4.466, 6.246], [1.215, 6.886, 4.645], [14.385, 8.488, 1.925], [9.955, 3.885, 7.114], [7.194, 6.571, 9.098], [13.409, 5.465, 0.045], [9.994, 12.127, 7.047], [12.575, 10.501, 14.334], [3.768, 6.608, 4.957], [13.74, 10.34, 9.182], [6.686, 7.453, 2.613], [7.099, 7.521, 13.161], [1.783, 11.977, 2.728], [2.191, 8.315, 8.838], [11.909, 1.035, 8.684], [1.88, 3.529, 13.191], [4.029, 6.671, 11.041], [4.104, 12.695, 14.416], [0.918, 12.167, 8.919], [6.149, 1.883, 6.552], [14.51, 3.554, 10.215], [8.398, 7.578, 11.049], [5.295, 9.129, 13.873], [7.973, 4.341, 11.506], [3.318, 9.819, 3.058], [5.593, 13.988, 9.734], [1.044, 3.839, 1.887], [4.702, 13.334, 6.168], [10.753, 7.36, 11.572], [0.007, 13.992, 2.083], [8.337, 2.308, 13.068]], "Sb": [[0.899, 1.12, 13.93], [9.322, 13.566, 12.154], [7.8, 10.066, 10.297], [2.959, 14.225, 12.497], [2.674, 2.864, 6.018], [8.47, 6.665, 0.737], [8.731, 8.249, 4.146], [7.569, 10.817, 4.692], [7.764, 2.431, 3.006], [10.848, 1.468, 12.574], [5.0, 1.627, 11.968], [4.901, 2.216, 0.321], [12.853, 2.882, 5.12], [11.885, 0.22, 0.416], [3.801, 5.232, 7.261], [7.19, 11.312, 1.866], [7.338, 3.706, 0.509], [1.297, 0.271, 9.669], [11.669, 11.382, 10.493], [1.285, 9.446, 6.415], [11.454, 3.794, 2.684], [1.399, 10.151, 12.275]], "Se": [[0.227, 8.54, 10.441], [1.592, 12.07, 6.623], [10.912, 9.54, 12.574], [4.27, 0.593, 7.896], [7.853, 0.386, 9.204], [1.086, 4.289, 4.365], [5.76, 5.629, 12.635], [5.98, 11.993, 7.985], [13.134, 2.974, 0.767], [14.094, 8.403, 14.151], [7.085, 14.333, 5.421], [8.119, 6.84, 6.923], [14.061, 1.271, 11.307], [11.92, 5.071, 6.517], [5.351, 5.641, 3.406], [2.257, 11.269, 0.379], [3.286, 8.085, 13.001], [0.281, 5.16, 12.591], [4.703, 2.198, 4.548], [8.835, 4.588, 3.985], [11.991, 6.764, 9.652], [5.644, 11.355, 13.053], [2.099, 7.777, 2.28], [7.235, 0.143, 13.301]], "Te": [[10.215, 11.884, 4.523], [10.324, 1.087, 2.688], [10.015, 3.313, 9.74], [9.772, 9.79, 8.255], [13.081, 6.783, 3.37], [11.063, 5.214, 13.102], [4.48, 9.103, 5.429], [10.167, 12.529, 0.054], [6.398, 4.104, 9.349], [13.742, 12.26, 12.431], [5.148, 13.393, 2.125], [12.302, 12.999, 7.923], [5.452, 8.548, 9.385], [13.935, 10.798, 2.967], [10.583, 1.435, 6.282], [14.381, 1.791, 7.729], [2.033, 1.332, 2.073], [1.143, 5.993, 7.765], [3.03, 11.268, 10.147], [3.044, 3.453, 10.887], [13.436, 14.422, 4.31], [3.426, 4.638, 0.427], [13.072, 9.304, 6.925], [9.721, 9.123, 1.62]]}}, "structure_relaxed_by_dft": {"cubic_cell_side_angstrom": 14.626, "positions_angstrom": {"Ge": [[12.259, 4.7, 10.679], [5.361, 9.342, 1.731], [8.012, 13.462, 7.543], [7.759, 4.477, 6.25], [1.166, 6.842, 4.663], [14.37, 8.387, 1.84], [10.05, 3.937, 7.155], [7.234, 6.567, 9.137], [13.555, 5.553, 0.01], [10.068, 12.147, 7.041], [12.642, 10.525, 14.306], [3.742, 6.608, 4.952], [13.799, 10.341, 9.17], [6.679, 7.434, 2.624], [7.094, 7.536, 13.206], [1.747, 11.872, 2.756], [2.306, 8.477, 8.774], [11.953, 1.08, 8.806], [1.862, 3.46, 13.209], [4.101, 6.663, 11.007], [4.04, 12.683, 14.485], [0.916, 12.249, 8.933], [6.133, 1.94, 6.699], [14.605, 3.654, 10.242], [8.453, 7.544, 11.122], [5.272, 9.129, 13.895], [7.99, 4.402, 11.559], [3.28, 9.73, 3.044], [5.678, 13.923, 9.836], [1.014, 3.857, 1.958], [4.795, 13.477, 6.204], [10.82, 7.441, 11.704], [0.002, 13.972, 2.26], [8.319, 2.251, 13.076]], "Sb": [[0.884, 1.056, 14.042], [9.233, 13.438, 12.228], [7.879, 10.054, 10.32], [2.938, 14.236, 12.6], [2.74, 2.926, 6.202], [8.466, 6.677, 0.73], [8.732, 8.403, 4.106], [7.525, 10.954, 4.646], [7.752, 2.652, 3.06], [10.79, 1.297, 12.528], [5.019, 1.532, 12.068], [4.952, 2.185, 0.333], [12.909, 2.859, 5.106], [11.767, 0.328, 0.44], [3.919, 5.335, 7.315], [7.101, 11.392, 1.806], [7.377, 3.735, 0.465], [1.316, 0.329, 9.689], [11.76, 11.511, 10.509], [1.343, 9.576, 6.391], [11.515, 3.832, 2.631], [1.464, 10.167, 12.219]], "Se": [[0.324, 8.553, 10.404], [1.689, 12.182, 6.644], [10.807, 9.619, 12.679], [4.279, 0.512, 8.078], [7.977, 0.362, 9.341], [1.148, 4.273, 4.479], [5.741, 5.638, 12.668], [6.107, 12.041, 7.995], [13.143, 3.022, 0.689], [14.113, 8.374, 14.089], [7.199, 14.521, 5.548], [8.146, 6.832, 6.967], [14.15, 1.366, 11.343], [12.029, 5.079, 6.53], [5.342, 5.594, 3.399], [2.118, 11.344, 0.355], [3.287, 8.073, 12.934], [0.34, 5.145, 12.516], [4.639, 2.064, 4.677], [8.937, 4.758, 4.021], [12.026, 6.934, 9.733], [5.578, 11.371, 13.09], [2.059, 7.68, 2.247], [7.253, 0.075, 13.528]], "Te": [[10.21, 12.008, 4.477], [10.193, 1.116, 2.721], [10.116, 3.457, 9.766], [9.744, 9.793, 8.182], [12.837, 6.745, 3.135], [11.212, 5.287, 13.207], [4.547, 9.1, 5.371], [10.243, 12.555, 0.083], [6.453, 4.084, 9.394], [13.82, 12.306, 12.342], [5.01, 13.407, 2.174], [12.354, 13.07, 7.97], [5.524, 8.601, 9.38], [13.938, 10.689, 2.921], [10.681, 1.439, 6.333], [14.452, 1.804, 7.755], [1.952, 1.337, 2.155], [1.239, 6.097, 7.749], [3.087, 11.312, 10.141], [3.098, 3.37, 10.923], [13.354, 14.336, 4.426], [3.381, 4.574, 0.433], [13.185, 9.321, 6.878], [9.612, 9.2, 1.521]]}}, "run_times": ["melt and quench on a learned NEP in LAMMPS, and an anneal on PET-MAD-S 1.6, 6 runs (96 to 104 atoms): 1,029 to 1,738 s each on 4 vCPUs (AMD EPYC).", "r²SCAN+rVV10 relaxation in VASP, 6 runs (96 to 104 atoms): 452 to 1,302 s each on 16 vCPUs (AMD EPYC, Intel Xeon).", "r²SCAN response to a field in VASP, 2 runs (96 to 104 atoms): 2,724 to 3,872 s each on 16 vCPUs (AMD EPYC).", "r²SCAN+rVV10 force constants in VASP, 2 runs (96 to 104 atoms): 487 to 878 s each on 16 vCPUs (AMD EPYC, Intel Xeon).", "r²SCAN+rVV10 elastic constants in VASP, 6 runs (96 to 104 atoms): 708 to 1,430 s each on 16 vCPUs (AMD EPYC, Intel Xeon).", "HSE06 levels in VASP, 4 runs (96 to 104 atoms): 181 to 212 s each on 16 vCPUs (AMD EPYC, Intel Xeon).", "r²SCAN optical spectrum in VASP, 4 runs (96 to 104 atoms): 452 to 613 s each on 16 vCPUs (AMD EPYC, Intel Xeon).", "r²SCAN response to a field in VASP, with no result, 2 runs: 70 to 5,731 s each on 16 vCPUs (AMD EPYC, Intel Xeon)."]}